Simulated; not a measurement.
{"material": "amorphous Ga₇₀Si₃₀ oxide", "nominal_atomic_percent": {"Ga": 26.42, "O": 62.26, "Si": 11.32}, "how_its_cells_were_made": "The learned potential PET-MAD-S 1.6 cooled 6 melts of about 98 atoms (starting temperature 3700 to 4200 K) at 80 to 92 K/ps, with its pressure corrected to DFT's, to 45% of their starting temperature, and then to 300 K in a few ps. VASP, in r²SCAN+rVV10 without spin, then relaxed each glass's atoms and volume at 0 K. Springs kept the hot anions from pairing. So fast a quench leaves more disorder than a real glass has, and the composition may really crystallise or unmix.", "cells": 6, "density": {"method": "The volume that VASP's r²SCAN+rVV10 gave after the learned potential's quench.", "known_error": "It was 4% from the measured density (root mean square) in 45 oxide glasses and dense films.", "g_per_cm3": 4.1}, "thermal_conductivity": {"method": "Calculated by the harmonic theory of Allen and Feldman, in r²SCAN+rVV10 without spin, by our plane-wave PAW DFT code. That relaxed each cell's atoms again at its volume, to 0.003 eV/Å, and found its force constants by perturbation theory, at 500 eV and Γ. They were interpolated to 4×4×4 wavevectors, with the long-ranged forces of the Born charges. A mode's diffusivity sums its couplings to the others by the heat flux, and we gave that sum's delta function a Gaussian's standard deviation of 1.3 meV, which is four spacings of the lower half of the modes. The modes have Bose–Einstein statistics, and the structure is frozen at every temperature. Anharmonicity, the long free paths of sound waves, any electrons' heat and a film's interfaces are left out.", "known_error": "It usually reads low, and it failed its check on films. For about 55 bulk oxide glasses at room temperature, it gave a median 0.8 of the measured value, and 0.65 to 1.1 for eight in ten. About a quarter of those were measured as diffusivities, which we multiplied by our own heat capacities. For 19 oxide and nitride films the median was 0.8 too, but that range was 0.5 to 1.6, and it predicted the changes between one laboratory's films no better than assuming none. In–Zn and In–Ga–Zn oxides read 0.45 to 0.75, and no oxide of Hf or Zr could be checked. Other temperatures are nearly unchecked, and the cold values can be much lower still, as Si₃N₄'s was at 100 K.", "numerical_tests": "In tests on three to fourteen oxide cells each, other k-points, a higher cutoff or HSE06 moved the value at 300 K by under 2%. Twice the atoms moved Al₂O₃'s by 2%, and SiO₂'s by −1 ± 8%. VASP's force constants, with our own sum, agreed within 3% in two cells.", "at_300_k_w_per_m_k": 0.709, "its_standard_error_over_the_cells": 0.02, "by_cell_at_300_k_w_per_m_k": {"1": 0.676, "2": 0.806, "3": 0.71, "4": 0.703, "5": 0.634, "6": 0.725}, "thermal_diffusivity_at_300_k_mm2_per_s": 0.318, "by_temperature_w_per_m_k": {"100 K": 0.401, "150 K": 0.528, "200 K": 0.61, "250 K": 0.668, "300 K": 0.709, "400 K": 0.762, "500 K": 0.793, "600 K": 0.813}}, "minimum_thermal_conductivity": {"method": "Cahill and Pohl's formula, for comparison, with the speeds of sound from Voigt's averages of VASP's r²SCAN+rVV10 elastic constants. For those a learned potential proposed how the ions follow a strain.", "known_error": "For about 75 oxides and nitrides, the value at 300 K was a median 1.0 times the measured one, and 0.7 to 1.6 for eight in ten. Such cells' Young's moduli average about a fifth under the measured ones, so the speeds are probably a tenth low.", "longitudinal_and_transverse_speeds_km_per_s": [5.1, 2.81], "at_300_k_w_per_m_k": 0.97, "at_high_temperature_w_per_m_k": 1.1}, "thermodynamics": {"method": "Our harmonic sums over the same r²SCAN+rVV10 modes of our DFT code, at constant volume.", "known_error": "They weren't checked against measurements. They leave out anharmonicity, expansion, the glass transition and the configurational entropy.", "heat_capacity_j_per_g_k": {"100 K": 0.218, "150 K": 0.329, "200 K": 0.418, "250 K": 0.488, "300 K": 0.544, "400 K": 0.622, "500 K": 0.67, "600 K": 0.701}, "vibrational_entropy_at_300_k_j_per_k_and_mole_of_atoms": 17.6, "zero_point_energy_mev_per_atom": 82.4}, "vibrations": {"method": "Our sums over the same harmonic r²SCAN+rVV10 modes and Allen–Feldman diffusivities of our DFT code, with the cells pooled. A participation ratio is 1 where all atoms share a mode's energy equally.", "known_error": "They weren't checked against measurements. In four cells of various glasses, VASP's wavenumbers agreed within about 5 cm⁻¹ (root mean square). So small a cell describes the lowest band poorly, and overstates a localised mode's participation ratio.", "columns": ["per cent of the modes", "their mean diffusivity in mm²/s", "per cent of the conductivity at 300 K", "their mean participation ratio at Γ", "per cent of the infrared intensity at Γ, by the Born charges of every cell"], "by_wavenumber_per_cm": {"0 to 100": [7.2, 0.663, 21.6, 0.32, 0.7], "100 to 200": [17.5, 0.441, 33.8, 0.38, 3.3], "200 to 300": [15.4, 0.328, 20.6, 0.41, 6.5], "300 to 400": [11.8, 0.21, 9.1, 0.36, 8.0], "400 to 500": [10.3, 0.16, 5.3, 0.28, 10.6], "500 to 600": [9.6, 0.162, 4.2, 0.22, 14.3], "600 to 700": [8.2, 0.156, 2.8, 0.19, 11.2], "700 to 800": [5.9, 0.115, 1.2, 0.12, 9.0], "800 to 900": [4.4, 0.102, 0.6, 0.09, 9.2], "900 to 1000": [3.9, 0.087, 0.3, 0.07, 9.3], "1000 to 1100": [4.1, 0.122, 0.4, 0.08, 12.5], "1100 to 1200": [1.6, 0.112, 0.1, 0.05, 5.1], "1200 to 1300": [0.1, 0.018, 0.0, 0.02, 0.4]}}, "dielectric_response": {"method": "Perturbation theory in r²SCAN+rVV10 by our DFT code, on a shifted 2×2×2 mesh, with the ions' part from the harmonic modes at Γ. One soft mode can dominate that part in a cell, so these are medians over every cell.", "known_error": "These weren't themselves checked against measurements. In 356 oxide cells both constants were a median 2% above those of a method in VASP, whose static constant erred by about 25% against measured oxides. That one was 1.6 to 1.8 times too high for five of nine films with much La or Zr, and only 0.4 to 0.6 of the four highest measured constants, those of Nb₂O₅, SrTa₂O₆, LaLuO₃ and a bismuth borate.", "electronic_dielectric_constant": 2.96, "static_dielectric_constant": 8.43, "mean_born_charges_e": {"Ga": 2.89, "O": -1.82, "Si": 3.27}}, "run_times": ["r²SCAN+rVV10 relaxation, perturbation theory with a field and Allen–Feldman sums in our DFT code, 6 runs (98 to 101 atoms): 406 to 626 s each on 16 vCPUs (AMD EPYC)."]}